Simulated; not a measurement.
{"formula": "ZrVPt6", "space_group": "P4/mmm", "property": "Bader charges", "method": {"name": "r²SCAN, with Bader's analysis of the density", "program": "our DFT code", "known_error": "In our tests on over 100 crystals, our DFT code's and VASP's mean charges of an element differed by 0.01 e in the median, and by about 0.3 e at most, in perchlorates, where our DFT code's match a calculation with all the electrons."}, "notes": ["Sites are numbered by element in the order of the structure's list, and are given only where an element's atoms differ by 0.05 e or more.", "A Bader charge is not an oxidation state: in a salt it's usually smaller, and in an alloy it also counts how the atoms share the space.", "Our own script averages the atoms' charges, and gives any maximum of the density on a bond between two like atoms of a non-metal or metalloid to those atoms.", "Electrons between the atoms, as in an electride, count as an atom's unless the density has a maximum there.", "The values leave out spin–orbit coupling.", "The remaining notes are on the crystal's structure and ground state.", "r²SCAN can give a metal moments that are too large, or that the real one lacks, and can choose the wrong order."], "values": {"mean_charges_e": {"Zr": 1.95, "V": 1.41, "Pt": -0.56}, "charges_of_unlike_sites_e": {"Pt1": -0.65, "Pt2": -0.47, "Pt3": -0.56}, "mean_basin_volumes_Å3": {"Zr": 11.3, "V": 9.4, "Pt": 17.3}}, "structure": {"cell": {"a": 3.967, "c": 7.925}, "sites": [["Zr", "1a", 0, 0, 0], ["V", "1b", 0, 0, 0.5], ["Pt", "1c", 0.5, 0.5, 0], ["Pt", "1d", 0.5, 0.5, 0.5], ["Pt", "4i", 0, 0.5, 0.2562]], "relaxed_in": "r²SCAN", "starting_structure": "a calculated one from the Alexandria database"}, "ground_state": {"method": "r²SCAN", "program": "our DFT code", "energy_above_hull_meV_per_atom": 21, "magnetic_order": "ferromagnetic"}, "run_times": {"this_property": ["Our DFT code, r²SCAN single point with Bader charges (8 atoms, 784 k-points, spin-polarised): 60 s on 4 vCPUs (AMD EPYC)."]}}